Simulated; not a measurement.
{"formula": "Eu2PBr", "space_group": "R-3m", "property": "magnetic moments under pressure", "method": {"name": "r²SCAN+rVV10, from cells of slightly less and more volume with the shape and atoms relaxed, at 0 K", "program": "dft", "known_error": "In our tests of r²SCAN on three strongly magnetic metals, the net moment's fall with pressure was within 12% of the measured one in two of them, but three times too small in YFe₂, and in 29 crystals whose d ln m/d ln V was 1 or more, another meta-GGA found no magnetic order in half, and typically differed by a factor of two in the rest."}, "notes": ["The remaining notes are on the crystal's structure and ground state.", "r²SCAN can make the volume of a compound of divalent Eu 5% too small."], "caution": "The crystal's structure or ground state is in some doubt; see the notes after the results.", "structure": {"cell": {"a": 4.286, "c": 21.364}, "sites": [["Eu", "6c", 0, 0, 0.2614], ["P", "3a", 0, 0, 0], ["Br", "3b", 0, 0, 0.5]], "relaxed_in": "r²SCAN+rVV10", "starting_structure": "a measured one from the Crystallography Open Database"}, "values": {"log_moment_slope_with_log_volume": 0.01, "hydrostatic_bulk_modulus_GPa": 37.2}, "ground_state": {"method": "r²SCAN+rVV10", "program": "dft", "energy_above_hull_meV_per_atom": 0, "magnetic_order": "ferromagnetic"}, "notes_on_the_results": {"notes": ["With 2% less and more volume (steps of 0.02 in ln V), and the shape and atoms relaxed, in the same magnetic order, the pressure changes by +0.78 and −0.71 GPa, which is a bulk modulus of 37.2 GPa. Each 1% of volume changes a by 0.29% and c by 0.43%.", "The integral of the spin density's size, which is 3.58 μB per atom, changes by −0.02% when squeezed and by 0.00% when stretched, so d ln m/d ln V is 0.01. The net moment changes by −0.002 and 0.000 μB per formula unit.", "The remaining notes are on the crystal's structure and ground state.", "Its volume ends 7% smaller than in the measured structure from which it began, which is beyond the usual error.", "r²SCAN puts europium's filled 4f states too high, which often closes a gap, and then makes its magnetic order unreliable. In that functional the crystal's electrons nearly fill whole bands, so the real one may well be a semiconductor.", "r²SCAN+rVV10 can choose the wrong magnetic order in a metal."]}, "run_times": {"this_property": ["r²SCAN+rVV10 relaxation in a fixed cell, 5 runs (4 atoms, 2,048 k-points, spin-polarised): from 16 s to 27 s (both of those: 1 step) on 16 vCPUs (AMD EPYC), summing to 1.9 min."]}}